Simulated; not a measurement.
{"material": "amorphous SiO₂/largely crystalline HfO₂ with an oxide layer of 50% Cs and 50% Sc", "family": "dipole layers between amorphous silica and largely crystalline hafnia", "design": {"dopant": "Cs", "codopant": "Sc", "share": 50}, "added_cations_1e14_per_cm2": {"Cs": 3.63, "Sc": 3.63}, "method": "Learned potentials made this structure. NEP89 quenched the two films, and PET-MAD relaxed them, and then, with every mass set to 25 u, melted the middle of the stack at 5000 K, held it at 3200 K for 4.5 ps, cooled it to 1400 K in 9 ps and then to 100 K, and relaxed it. r²SCAN at 500 eV (PAW, Γ point, dipole correction) then relaxed it for up to 12 steps, towards 0.12 eV/Å. Atoms tagged 0 stayed where the potentials put them, and those tagged 2 moved as one body. The undoped stacks' and crystalline oxides' values were calculated beforehand in the DFT code, with the same PAW files. A threshold shift is the vacuum step of a blank, which is the same stack with a layer of HfO₂, less this stack's.", "check_against_measurements": "This method missed its check: for six elements, differences between mean shifts were 0.32 V off, where 0.25 was allowed and predicting no change gives 0.44. That supports a large change's direction, and not its size. The other quantities are unchecked. No measured shift was compared for Cs. Measured with Sc alone, in other stacks: −0.05 V for a whole film of its oxide, with fixed charge taken out (Adachi et al., ECS Transactions 11(4), 157, 2007).", "limits": "There is no silicon channel, gate metal or fixed charge, and the layer was put at the interface by hand. The potentials have no explicit long-range electrostatics. PET-MAD's energies favour large dipoles more than r²SCAN's do, so it probably exaggerates differences between layers. The slab's free faces can set its gap. The melt's height is fixed by an assumed volume for each oxide, which the added thickness mostly repeats.", "note": "This is one small glass. Its step scatters from glass to glass by 0.6 to 1.2 V, depending on the layer, so only the mean of many is a prediction. A state's shares are as the DFT code divides it among the atoms, and another division would give other shares.", "zero_of_the_shifts": "The blank only adds HfO₂ to HfO₂, which should shift nothing, yet its vacuum step lies 0.26 ± 0.05 V from that of the stack with no layer, for an unknown cause. So the zero of these shifts is unsure by about that much, and those from the blank were mostly more negative than the measured ones.", "threshold_shift_of_all_cells_V": {"mean": -1.004, "standard_error": 0.094, "cells": 127, "mean_from_the_stack_with_no_layer": -0.738}, "r2SCAN": {"vacuum_step_hafnia_less_silica_eV": -1.006, "slab_gap_eV": 4.345, "highest_filled_state_shares": {"O": 0.95, "Si": 0.0, "Hf": 0.04, "Sc": 0.02, "Cs": 0.0}, "lowest_empty_state_shares": {"O": 0.39, "Si": 0.0, "Hf": 0.6, "Sc": 0.01, "Cs": 0.0}, "threshold_shift_V": -0.001, "largest_force_left_eV_per_angstrom": 0.377, "dopants": {"Cs": {"effective_coordination_number": 5.98, "oxygen_bond_angstrom": 3.153, "share_of_its_oxygens_on_Si": 0.64, "share_of_its_oxygens_on_Hf": 0.36}, "Sc": {"effective_coordination_number": 4.71, "oxygen_bond_angstrom": 2.039, "share_of_its_oxygens_on_Si": 0.33, "share_of_its_oxygens_on_Hf": 0.67}}, "Si_O_Si_bridges": 45, "oxygens_on_one_Si": 6, "O_O_bonds": 0}, "structure_from_the_learned_potentials": {"cell_angstrom": [10.5, 10.5, 30.0], "elements": "O Si O Si O O O O O O Si O Si O O O O Si O Si O O O Si O O Si O O O O Si Si Si O O Si O Si O O O O O O O Si Si Si O Si O Si Si O Si O O O O Si O Si Si O O O O O O Si O O Hf O O Hf Hf Hf Hf O Hf O O Hf O Hf Hf Hf Hf O Hf O O O Hf O O Hf Hf O O O O O O O O O O O Hf Hf O O O O O Hf O Hf Hf O Hf Hf O O O Hf O O O O O O O Hf O O O O O O O O O O Sc Cs Sc O O Cs Sc Cs Cs O O O Sc", "tags": "0111001110100100101001000110011000001110001100011101000001111011111110112112122221121222211112211221122221221212112122212112111222211211111212111111111111111111", "positions_angstrom": [[3.092, 1.121, 7.805], [0.907, 9.196, 10.649], [5.429, 5.696, 9.877], [5.952, 8.651, 11.084], [2.183, 6.984, 6.014], [3.866, 6.94, 8.055], [1.956, 2.237, 9.789], [10.364, 7.962, 10.293], [3.733, 1.39, 11.483], [9.058, 6.115, 8.723], [3.316, 7.419, 11.4], [5.565, 9.463, 7.647], [1.804, 0.98, 8.771], [0.198, 5.241, 10.542], [3.583, 2.873, 5.991], [0.832, 9.074, 6.653], [8.432, 1.254, 10.206], [8.568, 6.41, 7.213], [1.75, 10.037, 9.552], [7.041, 9.083, 8.208], [3.903, 4.361, 8.288], [10.467, 10.342, 11.377], [1.005, 6.893, 8.326], [4.42, 4.039, 6.774], [9.868, 6.897, 6.323], [6.518, 7.801, 12.319], [5.364, 1.173, 11.237], [9.535, 0.22, 5.644], [8.294, 2.97, 8.274], [3.804, 7.0, 12.85], [4.468, 8.223, 10.58], [8.001, 0.454, 6.177], [0.483, 0.132, 6.379], [3.167, 1.306, 6.2], [6.786, 10.088, 5.439], [8.024, 4.979, 6.59], [0.278, 4.041, 11.675], [5.728, 4.844, 12.474], [7.308, 1.655, 13.483], [7.524, 7.674, 7.455], [7.779, 2.079, 5.999], [0.487, 0.898, 7.826], [6.973, 8.815, 9.8], [7.858, 3.076, 13.983], [7.997, 10.326, 7.706], [5.934, 3.531, 6.981], [3.774, 6.914, 6.41], [7.442, 2.399, 9.616], [2.94, 2.758, 10.988], [1.996, 8.441, 11.605], [7.532, 3.424, 6.922], [1.89, 3.646, 11.923], [3.947, 5.738, 9.161], [5.308, 9.598, 6.05], [4.627, 8.132, 5.698], [0.841, 7.464, 6.802], [4.285, 0.281, 5.632], [5.981, 1.578, 9.75], [5.691, 10.162, 11.634], [10.172, 2.58, 11.362], [9.459, 1.136, 11.433], [4.343, 5.45, 5.946], [10.431, 6.503, 9.508], [5.674, 4.478, 10.943], [7.06, 3.746, 10.444], [9.972, 4.566, 12.991], [4.245, 3.659, 10.716], [2.902, 6.181, 10.356], [8.608, 0.891, 12.791], [1.712, 0.873, 5.568], [8.765, 4.418, 14.223], [6.711, 0.673, 14.597], [3.882, 3.209, 22.554], [6.847, 8.236, 18.83], [2.762, 1.444, 20.958], [9.082, 8.455, 24.509], [3.845, 6.606, 17.157], [10.379, 3.204, 24.137], [2.468, 8.456, 23.036], [5.131, 3.204, 24.138], [6.603, 10.204, 22.746], [6.797, 1.717, 18.9], [2.699, 8.532, 20.87], [9.131, 6.704, 22.551], [9.124, 10.308, 20.395], [9.082, 1.457, 24.508], [10.379, 6.704, 24.136], [10.38, 10.203, 24.137], [7.716, 1.454, 23.033], [1.601, 4.988, 19.181], [0.422, 6.848, 19.138], [4.173, 3.181, 20.412], [5.273, 1.345, 20.365], [9.131, 10.203, 22.551], [3.833, 8.457, 24.512], [4.3, 6.726, 20.521], [9.615, 4.099, 15.568], [3.833, 4.961, 24.513], [2.467, 4.958, 23.037], [1.746, 8.463, 18.918], [5.309, 5.002, 20.747], [1.023, 4.955, 24.559], [3.833, 1.458, 24.511], [9.083, 4.956, 24.509], [1.354, 6.706, 22.748], [5.421, 6.54, 18.584], [9.133, 3.205, 22.55], [6.276, 8.454, 24.557], [2.513, 5.161, 17.261], [6.604, 3.204, 22.748], [8.028, 4.965, 20.925], [5.13, 10.204, 24.138], [1.45, 1.5, 18.97], [8.173, 1.469, 17.21], [6.275, 1.454, 24.559], [2.611, 8.171, 17.076], [1.354, 3.205, 22.749], [1.354, 10.206, 22.749], [7.717, 4.954, 23.033], [7.605, 10.16, 19.062], [2.466, 1.456, 23.037], [9.352, 6.563, 20.425], [8.03, 6.597, 18.902], [7.716, 8.455, 23.034], [3.995, 10.296, 20.466], [2.744, 3.097, 18.988], [8.308, 8.395, 20.847], [3.882, 10.206, 22.553], [5.13, 6.704, 24.137], [6.603, 6.704, 22.746], [3.882, 6.707, 22.553], [10.45, 1.491, 20.346], [5.596, 0.84, 17.549], [1.025, 8.455, 24.561], [5.53, 3.367, 18.819], [8.123, 3.412, 18.842], [9.41, 3.281, 20.416], [2.782, 4.902, 20.881], [0.214, 3.506, 18.713], [1.025, 1.454, 24.561], [5.276, 8.587, 20.187], [6.275, 4.953, 24.559], [4.725, 6.306, 15.421], [0.127, 9.595, 19.308], [0.717, 1.482, 17.177], [7.835, 5.727, 14.189], [2.93, 6.718, 19.145], [6.73, 4.948, 19.286], [9.104, 8.266, 13.431], [6.984, 0.055, 16.487], [2.752, 10.351, 18.872], [6.681, 8.631, 16.952], [1.774, 5.608, 14.484], [9.67, 2.774, 17.08], [3.758, 9.566, 14.54], [4.216, 2.928, 16.152], [7.968, 1.569, 20.834], [6.153, 2.008, 12.382], [0.076, 4.928, 20.741], [5.814, 6.349, 13.648]]}, "structure_after_r2SCAN": {"cell_angstrom": [10.5, 10.5, 30.0], "elements": "O Si O Si O O O O O O Si O Si O O O O Si O Si O O O Si O O Si O O O O Si Si Si O O Si O Si O O O O O O O Si Si Si O Si O Si Si O Si O O O O Si O Si Si O O O O O O Si O O Hf O O Hf Hf Hf Hf O Hf O O Hf O Hf Hf Hf Hf O Hf O O O Hf O O Hf Hf O O O O O O O O O O O Hf Hf O O O O O Hf O Hf Hf O Hf Hf O O O Hf O O O O O O O Hf O O O O O O O O O O Sc Cs Sc O O Cs Sc Cs Cs O O O Sc", "tags": "0111001110100100101001000110011000001110001100011101000001111011111110112112122221121222211112211221122221221212112122212112111222211211111212111111111111111111", "positions_angstrom": [[3.092, 1.121, 7.805], [0.934, 9.192, 10.686], [5.462, 5.731, 9.826], [6.061, 8.776, 11.064], [2.183, 6.984, 6.014], [3.866, 6.94, 8.055], [2.028, 2.219, 9.806], [10.416, 7.946, 10.32], [3.858, 1.452, 11.53], [9.058, 6.115, 8.723], [3.423, 7.493, 11.398], [5.565, 9.463, 7.647], [1.804, 0.98, 8.771], [0.3, 5.184, 10.42], [3.583, 2.873, 5.991], [0.832, 9.074, 6.653], [8.557, 1.354, 10.263], [8.568, 6.41, 7.213], [1.733, 10.042, 9.556], [7.041, 9.083, 8.208], [3.903, 4.361, 8.288], [10.523, 10.35, 11.45], [1.005, 6.893, 8.326], [4.42, 4.039, 6.774], [9.868, 6.897, 6.323], [6.775, 7.955, 12.221], [5.495, 1.273, 11.284], [9.535, 0.22, 5.644], [8.294, 2.97, 8.274], [3.983, 7.1, 12.83], [4.574, 8.32, 10.589], [8.001, 0.454, 6.177], [0.483, 0.132, 6.379], [3.167, 1.306, 6.2], [6.786, 10.088, 5.439], [8.024, 4.979, 6.59], [0.446, 4.094, 11.639], [5.806, 4.917, 12.441], [7.492, 1.919, 13.505], [7.524, 7.674, 7.455], [7.779, 2.079, 5.999], [0.487, 0.898, 7.826], [7.053, 8.914, 9.788], [8.184, 3.315, 13.889], [7.997, 10.326, 7.706], [5.934, 3.531, 6.981], [3.774, 6.914, 6.41], [7.529, 2.452, 9.65], [3.053, 2.778, 10.958], [2.085, 8.485, 11.608], [7.532, 3.424, 6.922], [2.047, 3.701, 11.879], [3.947, 5.738, 9.161], [5.308, 9.598, 6.05], [4.627, 8.132, 5.698], [0.841, 7.464, 6.802], [4.285, 0.281, 5.632], [6.084, 1.625, 9.783], [5.813, 10.261, 11.679], [10.314, 2.608, 11.508], [9.563, 1.18, 11.503], [4.343, 5.45, 5.946], [10.442, 6.502, 9.503], [5.751, 4.544, 10.912], [7.148, 3.822, 10.433], [10.259, 4.779, 12.929], [4.357, 3.672, 10.669], [2.975, 6.239, 10.388], [8.691, 0.98, 12.862], [1.712, 0.873, 5.568], [9.068, 4.68, 14.116], [6.85, 1.187, 14.779], [5.174, 4.114, 22.42], [8.073, 9.115, 18.803], [3.993, 2.34, 20.778], [10.374, 9.36, 24.375], [4.894, 7.46, 17.048], [11.671, 4.109, 24.003], [3.76, 9.362, 22.902], [6.423, 4.11, 24.004], [7.894, 11.11, 22.612], [7.908, 2.519, 19.059], [3.974, 9.463, 20.693], [10.423, 7.609, 22.417], [10.382, 11.19, 20.306], [10.374, 2.362, 24.374], [11.671, 7.609, 24.002], [11.672, 11.109, 24.004], [9.008, 2.36, 22.899], [2.741, 5.844, 19.049], [1.58, 7.758, 19.009], [5.297, 4.086, 20.299], [6.512, 2.363, 20.57], [10.423, 11.108, 22.417], [5.125, 9.363, 24.378], [5.501, 7.631, 20.373], [9.971, 4.556, 15.462], [5.124, 5.866, 24.379], [3.758, 5.863, 22.903], [2.943, 9.36, 18.843], [6.521, 5.903, 20.594], [2.315, 5.86, 24.425], [5.124, 2.363, 24.377], [10.374, 5.861, 24.375], [2.646, 7.612, 22.614], [6.578, 7.43, 18.427], [10.425, 4.11, 22.416], [7.568, 9.359, 24.423], [3.534, 6.046, 17.115], [7.896, 4.109, 22.614], [9.248, 5.833, 20.769], [6.422, 11.109, 24.004], [2.549, 2.365, 18.801], [8.692, 2.344, 17.06], [7.567, 2.359, 24.425], [3.751, 9.07, 16.99], [2.645, 4.11, 22.615], [2.646, 11.112, 22.615], [9.009, 5.86, 22.899], [8.882, 11.048, 18.991], [3.758, 2.361, 22.903], [10.554, 7.439, 20.295], [9.201, 7.45, 18.788], [9.008, 9.36, 22.9], [5.291, 11.259, 20.17], [3.844, 3.976, 18.831], [9.541, 9.266, 20.71], [5.174, 11.111, 22.419], [6.422, 7.609, 24.003], [7.895, 7.609, 22.612], [5.174, 7.613, 22.419], [11.66, 2.405, 20.245], [6.423, 1.208, 18.272], [2.316, 9.36, 24.427], [6.663, 4.169, 18.714], [9.25, 4.175, 18.76], [10.625, 4.192, 20.292], [3.991, 5.774, 20.747], [1.276, 4.447, 18.522], [2.316, 2.359, 24.427], [6.532, 9.44, 20.137], [7.567, 5.859, 24.425], [5.566, 7.105, 15.272], [1.339, 10.5, 19.214], [1.522, 2.275, 17.132], [8.069, 5.922, 14.055], [4.074, 7.566, 19.039], [7.879, 5.807, 19.139], [9.082, 8.631, 14.162], [7.516, 0.825, 16.636], [3.842, 11.269, 18.708], [7.914, 9.466, 16.898], [2.259, 5.592, 14.57], [10.409, 3.476, 17.069], [3.931, 9.946, 14.181], [5.447, 3.77, 16.087], [9.211, 2.456, 20.742], [6.296, 2.131, 12.411], [1.299, 5.82, 20.631], [6.134, 6.556, 13.442]]}, "run_times": ["melt and quench of 2 cells with the learned potential PET-MAD, 64 runs (160 atoms): 2,066 to 4,854 s each on 4 vCPUs (AMD EPYC, Intel Xeon).", "r²SCAN relaxation, 127 runs (160 atoms): 124 to 1,353 s each on 16 vCPUs (AMD EPYC, Intel Xeon).", "HSE06 single point, 4 runs (160 atoms): 469 to 1,361 s each on 16 vCPUs (AMD EPYC, Intel Xeon)."]}